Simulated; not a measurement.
{"formula": "Ti7VN8", "space_group": "Fm-3m", "property": "electric field gradients and quadrupole couplings", "method": {"name": "r²SCAN", "program": "dft", "known_error": "In our tests on 74 crystals, none a known magnet or with a U, 83 quadrupole couplings lay typically 10% from the measured ones, but small ones can be far off, and in four salts with nearly degenerate d orbitals Fe's Mössbauer splittings were mostly 1.6 to 3 times too large."}, "notes": ["The gradients are for atoms at rest. Vzz is the tensor's principal value of largest size. A coupling is the size of eQVzz/h, for the isotope's tabulated quadrupole moment Q (Stone, IAEA, INDC(NDS)-0833, 2021). A site's number counts its element's sites in the structure's order.", "The gradients are those of the magnetic state, whose order, uneven filling of the orbitals or slight distortion can give a site a gradient or an asymmetry that the structure's symmetry forbids. Where it makes a site's atoms differ, the largest is given. An NQR line leaves out the hyperfine field of that order, which would split it.", "The remaining notes are on the crystal's structure and ground state.", "r²SCAN can give a metal moments that are too large, or that the real one lacks, and can choose the wrong order."], "values": {"sites": {"Ti1": {"Vzz_1e21_V_per_m2": 0.0}, "Ti2": {"Vzz_1e21_V_per_m2": -0.38, "asymmetry": 0.13, "isotope": "49Ti", "quadrupole_coupling_size_MHz": 2.27, "highest_NQR_line_MHz": 0.485}, "V": {"Vzz_1e21_V_per_m2": 0.0}, "N1": {"Vzz_1e21_V_per_m2": 0.0}, "N2": {"Vzz_1e21_V_per_m2": 0.53, "asymmetry": 0.0, "Vzz_axis": "along ⟨100⟩ (along its bonds to Ti and V)", "isotope": "14N", "quadrupole_coupling_size_MHz": 0.262, "highest_NQR_line_MHz": 0.197}}}, "structure": {"cell": {"a": 8.452}, "sites": [["Ti", "4a", 0, 0, 0], ["Ti", "24d", 0, 0.25, 0.25], ["V", "4b", 0.5, 0.5, 0.5], ["N", "8c", 0.25, 0.25, 0.25], ["N", "24e", 0.249, 0, 0]], "relaxed_in": "r²SCAN", "starting_structure": "an ordered model of a disordered alloy, made by putting other elements into a structure from the Materials Project or the Crystallography Open Database and relaxing it with the learned potential PET-OMat"}, "ground_state": {"method": "r²SCAN", "program": "dft", "energy_above_hull_meV_per_atom": 5, "magnetic_order": "ferrimagnetic"}, "notes_on_the_results": {"notes": ["By Löwdin's projections, N2's p orbital along the axis of Vzz holds 1.43 electrons, and the two across it 1.45 each on average. These counts move charge from anions to cations, so they compare only between sites with like neighbours, and to about 0.03 electron. In our tests an imbalance of under 0.2 electron followed the gradient poorly.", "At Ti2, a coarser mesh of k-points may change the gradient by up to a quarter, or by 0.04 × 10²¹ V/m² where it is small."]}, "run_times": {"this_property": ["r²SCAN single point with electric field gradients, 2 runs (16 atoms, spin-polarised): 10 s (9×9×9 k-mesh) and 17 s (11×11×11 k-mesh) on 16 vCPUs (AMD EPYC).", "r²SCAN single point (16 atoms, 11×11×11 k-mesh, spin-polarised): 20 s on 16 vCPUs (AMD EPYC).", "Together these used 13 vCPU-minutes."]}}